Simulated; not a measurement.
{"conductor": "Rh (fcc)", "boundary": "Σ5 (001) twist boundary", "disorientation_deg": 36.9, "guest": "Ta", "series": ["The resistance that guests add to the Σ5 (001) twist boundary of Rh (fcc)", "The resistance that Ta adds to conductors' grain boundaries"], "method": "Landauer transmission at zero bias between two semi-infinite perfect crystals, from plane-wave PAW DFT in our DFT code, in r²SCAN, PBEsol and LAK (the meta-GGA of Lebeda, Aschebrock and Kümmel), all on one structure. The junction's potential comes from a slab of 140 atoms, with about 15 Å or more of each crystal, k-points that span 38 Å or more, a Gaussian smearing of 0.1 eV and no search for lower electronic states. Each crystal's potential comes from a bulk run of its own. The plane waves fade out smoothly around 450 eV in r²SCAN, 360 eV in PBEsol and 570 eV in LAK. The conductance per area, G, is averaged over the electrons' energies at 300 K, with the atoms at rest, and is summed over 493 inequivalent k-points in r²SCAN, which the program refined. With G₁ and G₂ the perfect crystals' ballistic conductances, the specific resistance is 1/G − (1/G₁ + 1/G₂)/2, a formula that takes the arriving electrons' directions to be randomised. 1 fΩ m² is 10⁻¹⁵ Ω m². Those sizes and methods are of the cell with 2.77 guests per nm². The clean boundary has the same cutoffs, in its own repeat.", "structure_found_by": "The clean boundary is flat, ordered and at 0 K. 1,241 trials on interatomic potentials, ranked by the learned potential PET-MAD, proposed its forms. r²SCAN relaxed the best in a periodic bicrystal, whose boundaries are about 15 Å apart, and this is the lowest that ended soundly, or the simplest that ties with it. It was then set between two perfect crystals at r²SCAN's lattice, which were held at the offset of that bicrystal's grains, and r²SCAN relaxed the 23 Å between them again, in a slab with about 7 Å or more of each. At 1.38 guests per nm², a learned potential proposed the guest's sites, r²SCAN relaxed 11 of them, and the lowest sound one was taken. Each denser cell starts from that site in a smaller repeat, with no new search, so it needn't be the lowest form at its coverage, and whether it would form wasn't calculated. Every cell was relaxed as a bicrystal with guests at one of its two boundaries, whose grains could part and slide, and then between perfect crystals as the clean one was. The guests are an ordered array, and not a random one. The dilute guest had no moment over 0.1 μB, so no cell has spin.", "tests": "On 15 ordered grain boundaries in 11 conductors, 25 Å of each crystal in the slab changed the resistance by at most 0.5%. Relaxing a region about 10 Å thicker around each of those boundaries changed its resistance by at most 2%. As a second code, SIESTA with TBtrans repeated 200 of our smaller ordered boundaries in PBEsol, on the same structures and by the same formula. Of those, 95 had a guest, and 183 were drawn at random. It gave no result on 2 more. Our DFT code's whole resistance differed from SIESTA's by a median 1.3%, and by at most 20%. In seven null tests, in which the guest was the host's own atom in a shaken supercell, the resistance came within 1.5% of the clean boundary's, and our margin for a real change is twice that. Without the refined run, what the guests add in the main method moved by a median 0.2% of the clean boundary's resistance, and by at most 3%, in 51 cells of 19 cases. A null test at copper's coherent twin was then 3.6% off, so without that run the margin is 7% at a boundary that reflects under a tenth.", "lab_check": "We found no usable measurement of what a known amount of an impurity adds to a boundary's resistance. On elemental metals' clean boundaries this method missed its lab check, as in earlier studies, since real polycrystals resisted up to several times as much.", "the_dilute_site": {"about": "In r²SCAN, PBEsol and RPBE, on r²SCAN's structures, scaled to each method's lattice, at a fixed length and at 0 K. A negative energy favours the boundary over the guest's lowest site in the bulk. In 20 tests, twice the area moved such an energy by about 0.04 eV on average (3 to 6% of the mean size), and by 0.2 eV at most. The lab check above isn't of these energies.", "sort": "in place of Rh", "distance_from_the_boundary's_plane_A": 2.89, "segregation_energy_eV": {"r²SCAN": -0.19, "PBEsol": -0.19, "RPBE": -0.17}}, "by_coverage": [{"guests_per_nm2": 1.38, "guests'_spacing_along_their_rows_and_between_those_A": [8.5, 8.5], "doubts": ["Some of these results are doubtful; see the notes after them."], "results": {"r²SCAN": {"specific_resistance_fOhm_m2": 0.444, "conductance_per_fOhm_m2": 1.157, "perfect_crystal's_ballistic_conductance_per_fOhm_m2": 2.38, "percent_of_channels_reflected": 51.4, "percent_that_must_reflect_for_want_of_a_channel_at_the_same_wavevector_of_this_cell": 3.0, "program's_estimate_of_the_k_sum's_error_in_the_conductance_percent": 0.9}, "PBEsol": {"specific_resistance_fOhm_m2": 0.467, "conductance_per_fOhm_m2": 1.124, "perfect_crystal's_ballistic_conductance_per_fOhm_m2": 2.37, "percent_of_channels_reflected": 52.5, "percent_that_must_reflect_for_want_of_a_channel_at_the_same_wavevector_of_this_cell": 3.0, "program's_estimate_of_the_k_sum's_error_in_the_conductance_percent": 1.0}, "LAK": {"specific_resistance_fOhm_m2": 0.419, "conductance_per_fOhm_m2": 1.197, "perfect_crystal's_ballistic_conductance_per_fOhm_m2": 2.4, "percent_of_channels_reflected": 50.1, "percent_that_must_reflect_for_want_of_a_channel_at_the_same_wavevector_of_this_cell": 3.0, "program's_estimate_of_the_k_sum's_error_in_the_conductance_percent": 1.0}}, "clean_boundary's_specific_resistance_fOhm_m2": {"r²SCAN": 0.398, "PBEsol": 0.421, "LAK": 0.375}, "added_resistance_fOhm_m2": {"r²SCAN": 0.046, "PBEsol": 0.046, "LAK": 0.044}, "added_as_percent_of_the_clean": {"r²SCAN": 12, "PBEsol": 11, "LAK": 12}, "agreement": "All 3 methods with a value have it raise the resistance, by 11% to 12%.", "in_r²SCAN": {"guest's_neighbours_within_1.25_times_its_shortest_bonds_A": {"Rh": [2.63, 2.64, 2.65, 2.65, 2.67, 2.69, 2.71, 2.74, 2.74, 2.75, 2.76, 2.76]}, "widening_over_the_clean_boundary_A": 0.02, "grains'_slide_from_the_start_A": 0.15, "largest_change_in_a_distance_under_3.5_A_from_the_start_A": 0.13, "guest's_Bader_charge_e": 1.63}, "notes_on_the_results": {"doubts": ["In r²SCAN and PBEsol and LAK this cell or the clean one lacks the second, refined self-consistent run, so their difference is less sure."]}}, {"guests_per_nm2": 2.77, "guests'_spacing_along_their_rows_and_between_those_A": [6.0, 6.0], "doubts": ["Some of these results are doubtful; see the notes after them."], "results": {"r²SCAN": {"specific_resistance_fOhm_m2": 0.509, "conductance_per_fOhm_m2": 1.076, "perfect_crystal's_ballistic_conductance_per_fOhm_m2": 2.38, "percent_of_channels_reflected": 54.8, "percent_that_must_reflect_for_want_of_a_channel_at_the_same_wavevector_of_this_cell": 5.0, "program's_estimate_of_the_k_sum's_error_in_the_conductance_percent": 0.8}, "PBEsol": {"specific_resistance_fOhm_m2": 0.525, "conductance_per_fOhm_m2": 1.054, "perfect_crystal's_ballistic_conductance_per_fOhm_m2": 2.36, "percent_of_channels_reflected": 55.4, "percent_that_must_reflect_for_want_of_a_channel_at_the_same_wavevector_of_this_cell": 5.0, "program's_estimate_of_the_k_sum's_error_in_the_conductance_percent": 0.8}, "LAK": {"specific_resistance_fOhm_m2": 0.487, "conductance_per_fOhm_m2": 1.106, "perfect_crystal's_ballistic_conductance_per_fOhm_m2": 2.4, "percent_of_channels_reflected": 53.9, "percent_that_must_reflect_for_want_of_a_channel_at_the_same_wavevector_of_this_cell": 4.0, "program's_estimate_of_the_k_sum's_error_in_the_conductance_percent": 0.8}}, "clean_boundary's_specific_resistance_fOhm_m2": {"r²SCAN": 0.398, "PBEsol": 0.421, "LAK": 0.375}, "added_resistance_fOhm_m2": {"r²SCAN": 0.111, "PBEsol": 0.104, "LAK": 0.112}, "added_as_percent_of_the_clean": {"r²SCAN": 28, "PBEsol": 25, "LAK": 30}, "agreement": "All 3 methods with a value have it raise the resistance, by 25% to 30%.", "in_r²SCAN": {"guest's_neighbours_within_1.25_times_its_shortest_bonds_A": {"Rh": [2.66, 2.66, 2.66, 2.67, 2.68, 2.69, 2.69, 2.69, 2.77, 2.77, 2.77, 2.77]}, "widening_over_the_clean_boundary_A": 0.05, "grains'_slide_from_the_start_A": 0.82, "largest_change_in_a_distance_under_3.5_A_from_the_start_A": 0.75, "guest's_Bader_charge_e": 1.64}, "notes_on_the_results": {"doubts": ["From its start at the searched site the grains slid by 0.8 Å, and neighbours' distances changed by up to 0.8 Å. So the boundary has changed its form, and the added resistance includes that.", "In r²SCAN and PBEsol and LAK this cell or the clean one lacks the second, refined self-consistent run, so their difference is less sure."]}}], "the_boundary": {"about": "In r²SCAN, for the clean boundary in the periodic bicrystal. A bond joins atoms within 3.24 Å. An atom is disturbed if its neighbours lie, as a root mean square, over a tenth of the shortest bond from their places in either grain.", "lattice_constants_A": [3.801, 3.801, 3.801], "energy_J_m2": 1.203, "excess_volume_A3_per_A2": 0.25, "repeat's_area_A2": 36.1, "the_boundary's_plane_is": "no mirror or glide plane", "disturbed_atoms_per_nm2": 27.7, "net_bonds_missing_per_nm2": 22.2, "shortest_distances_A": {"bicrystal": {"Rh–Rh": 2.46}, "bulk": {"Rh–Rh": 2.69}}}, "structure_at_2.77_guests_per_nm2": {"guest's_place_among_the_atoms_between_counted_from_0": 24, "repeat_in_the_plane_A": [[6.0093, 0.0, 0.0], [0.0, 6.0093, 0.0]], "lower_crystal": {"fills_the_heights_below_A": 2.973, "vectors_A": [[-1.2019, 2.4037, 0.0], [-2.4037, -1.2019, 0.0], [1.8028, -0.6009, 1.9003]], "atoms_A": [["Rh", 4.806, 2.41, 7.724]]}, "atoms_between_A": [["Rh", 1.2, 3.611, 3.919], ["Rh", 4.805, 2.412, 3.924], ["Rh", 2.4, 1.207, 3.924], ["Rh", 0.0, 0.006, 3.924], ["Rh", 3.604, 4.811, 3.924], ["Rh", 3.0, 3.007, 5.822], ["Rh", 0.595, 1.811, 5.822], ["Rh", 4.204, 0.607, 5.815], ["Rh", 1.804, 5.412, 5.822], ["Rh", 5.409, 4.216, 5.822], ["Rh", 3.586, 4.823, 7.714], ["Rh", 4.822, 2.4, 7.714], ["Rh", 5.998, 5.998, 7.714], ["Rh", 2.411, 1.225, 7.714], ["Rh", 1.199, 3.612, 7.729], ["Rh", 2.992, 3.013, 9.627], ["Rh", 0.601, 1.819, 9.628], ["Rh", 1.798, 5.405, 9.628], ["Rh", 5.415, 4.21, 9.629], ["Rh", 4.203, 0.607, 9.636], ["Rh", 0.038, 0.024, 11.544], ["Rh", 4.787, 2.449, 11.544], ["Rh", 2.361, 1.193, 11.549], ["Rh", 3.617, 4.772, 11.548], ["Ta", 1.201, 3.613, 11.651], ["Rh", 4.204, 0.605, 13.304], ["Rh", 5.382, 4.28, 13.459], ["Rh", 0.525, 1.786, 13.465], ["Rh", 1.863, 5.441, 13.471], ["Rh", 3.028, 2.941, 13.479], ["Rh", 0.507, 5.432, 15.63], ["Rh", 5.356, 2.978, 15.633], ["Rh", 1.799, 1.827, 15.646], ["Rh", 2.952, 4.27, 15.644], ["Rh", 4.152, 0.621, 15.738], ["Rh", 1.149, 3.627, 17.511], ["Rh", 4.746, 4.818, 17.523], ["Rh", 5.967, 1.212, 17.524], ["Rh", 2.341, 0.032, 17.526], ["Rh", 3.567, 2.434, 17.527], ["Rh", 2.946, 4.225, 19.428], ["Rh", 5.364, 3.03, 19.428], ["Rh", 1.747, 1.831, 19.428], ["Rh", 0.552, 5.422, 19.428], ["Rh", 4.155, 0.621, 19.436], ["Rh", 4.754, 4.829, 21.332], ["Rh", 3.554, 2.424, 21.332], ["Rh", 2.352, 0.022, 21.332], ["Rh", 1.15, 3.627, 21.332], ["Rh", 5.956, 1.222, 21.332], ["Rh", 2.952, 4.227, 23.235], ["Rh", 1.749, 1.824, 23.235], ["Rh", 0.549, 5.43, 23.235], ["Rh", 5.356, 3.027, 23.235], ["Rh", 4.154, 0.622, 23.235], ["Rh", 4.754, 4.829, 25.129], ["Rh", 3.552, 2.425, 25.13], ["Rh", 2.35, 0.021, 25.13], ["Rh", 1.148, 3.627, 25.131], ["Rh", 5.956, 1.223, 25.129]], "upper_crystal": {"fills_the_heights_above_A": 26.079, "vectors_A": [[-2.4037, 1.2019, 0.0], [-1.2019, -2.4037, 0.0], [1.8028, 0.6009, 1.9003]], "atoms_A": [["Rh", 2.951, 4.228, 23.229]]}}, "run_times": ["r²SCAN relaxation between two leads, in our DFT code (100 atoms): 15 s on one H200.", "r²SCAN relaxation of a bicrystal and its third vector, in our DFT code, 2 runs (150 atoms): 110 to 901 s each on 32 vCPUs (Intel Xeon).", "r²SCAN relaxation between two leads, in our DFT code, 2 runs (100 to 200 atoms): 310 to 721 s each on 32 vCPUs (AMD EPYC 9755).", "r²SCAN transmission in our DFT code (280 atoms): 415 s on one H100.", "PBEsol transmission in our DFT code, 2 runs (140 to 280 atoms): 151 to 245 s each on one H100.", "LAK transmission in our DFT code (280 atoms): 306 s on one H100.", "r²SCAN transmission in our DFT code, 2 runs (140 atoms): 1,741 to 1,880 s each on 32 vCPUs (AMD EPYC 9755, Intel Xeon).", "LAK transmission in our DFT code, 2 runs (140 atoms): 2,283 to 3,527 s each on 32 vCPUs (AMD EPYC 9755, Intel Xeon).", "r²SCAN relaxation of a bicrystal and its third vector, in our DFT code, 2 runs (75 atoms): 55 to 496 s each on 16 vCPUs (AMD EPYC, AMD EPYC 9755).", "PBEsol transmission in our DFT code (140 atoms): 1,537 s on 32 vCPUs (AMD EPYC 9755)."]}